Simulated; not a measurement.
{"formula": "C14H12CdN6O6", "space_group": "P2_1/c", "property": "refractive index and optical absorption", "method": {"name": "r²SCAN+rVV10 by independent particles, moved to HSE06's gap, without excitons, local fields, phonons or spin–orbit coupling", "program": "dft", "known_error": "In our tests on three crystals of molecules or rare-gas atoms the refractive index was 6 to 9% too high, partly because their relaxed cells are denser than the measured ones."}, "notes": ["Local fields, which are strong in a molecule or a molecular ion, would lower the index most along its bonds, and can halve the birefringence, though they hardly changed a carbonate's.", "The onsets rest on HSE06's gap, which is too narrow in such crystals, and leave out excitons, which lower a real edge and so take back much of that error, or reverse it. In our two tests, that gap lay 0.3 and 0.4 eV above the measured edge of absorption.", "Coordinates of k are in the reciprocal axes of the conventional cell.", "The remaining notes are on the crystal's structure and ground state.", "In a crystal of molecules, the gap in r²SCAN+rVV10 was typically 35 to 45% narrower than by G₀W₀ in our tests."], "values": {"refractive_index_at_long_wavelengths": 1.86, "electronic_permittivity": 3.45, "refractive_index_at_589_nm": 1.94, "refractive_index_at_589_nm_by_polarisation": {"at 4° from c": 1.77, "along b": 1.91, "nearly perpendicular to the bc plane": 2.12}, "birefringence_at_long_wavelengths": 0.303, "birefringence_at_589_nm": 0.35, "abbe_number": 12, "onset_of_direct_absorption_at_1_per_μm_eV": 3.22, "onset_above_band_gap_eV": 0.0, "onset_of_direct_absorption_at_10_per_μm_eV": 3.36, "direct_absorption_at_589_nm_per_μm": 0, "efficiency_of_an_ideal_solar_cell_0.5_μm_thick_by_direct_absorption_percent": 2.7}, "structure": {"cell": {"a": 13.205, "b": 5.244, "c": 10.673, "beta": 99.74}, "sites": [["Cd", "2a", 0, 0, 0], ["C", "4e", 0.1972, 0.2441, 0.9445], ["C", "4e", 0.2026, 0.7019, 0.1588], ["C", "4e", 0.235, 0.0443, 0.0363], ["C", "4e", 0.3071, 0.6607, 0.2015], ["C", "4e", 0.3407, 0.0205, 0.0782], ["C", "4e", 0.3771, 0.677, 0.6613], ["C", "4e", 0.4096, 0.2085, 0.0381], ["O", "4e", -0.0142, 0.225, 0.6671], ["O", "4e", 0.0989, 0.231, 0.404], ["O", "4e", 0.4973, 0.7231, 0.4165], ["N", "4e", 0.1672, 0.6126, 0.5784], ["N", "4e", 0.2615, 0.1011, 0.4019], ["N", "4e", 0.3637, 0.1262, 0.4486], ["H", "4e", 0.0493, 0.5608, 0.8546], ["H", "4e", 0.0339, 0.2074, 0.747], ["H", "4e", 0.1452, 0.5825, 0.1913], ["H", "4e", 0.332, 0.5066, 0.2671], ["H", "4e", 0.4091, -0.02, 0.4248], ["H", "4e", 0.4589, 0.6976, 0.6939]], "relaxed_in": "r²SCAN+rVV10", "starting_structure": "a measured one from the Crystallography Open Database"}, "ground_state": {"method": "r²SCAN+rVV10", "program": "dft", "energy_above_hull_meV_per_atom": 206, "magnetic_order": "none"}, "notes_on_the_results": {"notes": ["Every transition is moved up by 0.86 eV, which makes the least direct gap 3.22 eV, as in HSE06. That is also its band gap.", "The transition across r²SCAN+rVV10's least direct gap, at a point near k = (0, 0.43, 0), is weak: its Kane energy 2|p|²/m is 0.29 eV, as a mean over polarisations. That is summed over the 2 transitions within about 0.03 eV of the lowest. The first transition at that point whose mean Kane energy is 1 eV or more lies 1.81 eV higher.", "Some polarisation reaches 1 per μm at 3.22 eV, and at 3.37 eV all of them do, a spread of 0.15 eV. The first polarisation lies at 4° from a and the last perpendicular to the ab plane, 88° apart.", "Up to 10 eV, the mean ε₂, smoothed by 0.1 eV, has peaks of 2.6 at 3.9 eV, 4.9 at 6.0 eV and 1.9 at 8.5 eV."]}, "run_times": {"this_property": ["HSE06 single point with band energies (78 atoms, 18 k-points, bands at 7 k-points): 57 s on 32 vCPUs (Intel Xeon).", "r²SCAN+rVV10 single point with independent-particle optics (78 atoms, 30 k-points, 335 bands, k·p interpolation between the k-points): 1.9 min on 16 vCPUs (Intel Xeon).", "r²SCAN+rVV10 single point with independent-particle optics (78 atoms, 30 k-points, 1 k-point for the optics, 100 empty bands): 75 s on 16 vCPUs (Intel Xeon).", "Together these used 81 vCPU-minutes."]}}